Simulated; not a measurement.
{"material": "Cu₃Au(111) on HfN(110) (rock salt structure)", "family": "metal films on conducting carbides and nitrides", "design": {"metal": "Cu3Au(111)", "substrate": "HfN(110)"}, "interface": "Cu₃Au(111) on HfN(110) (rock salt structure)", "metal_structure": "L1₂", "model": "A clean film on a clean face, at 0 K. It is strained to a common cell with at least six of its atoms to a layer, and never to a smaller one or a multiple of that, even where the two lattices match, so it usually meets the face at many different sites. The work of adhesion is the work to part them, or twice the metal's surface energy if that is less. The contact angle follows from it by the Young–Dupré equation.", "method": "r²SCAN+rVV10 with PAW at 450 eV, in the DFT code. The learned potential PET-MAD searched for the face's reconstruction and the film's placing, and DFT relaxed the lowest that it found, with the ceramic's lower half held and the film's outer layers rigid. There is no dipole correction. Each material's crystal and surface energy, and an insulator's band edges, were calculated once beforehand, and aren't among this design's timed runs.", "check_against_measurements": {"summary": "The work of adhesion was compared with published wetting, mostly read at second hand (Samsonov 1980, Xiao 1996, Nicholas 1998, Frage 2002, and others). Nearly all is of liquid drops, whose works were divided by 0.78, the median ratio of the liquids' measured tensions to the calculated surface energies. Only six pairs on these crystals were scored, too few for a verdict. Changes between Ag, Cu, Co and Ni on TiN were 0.89 J/m² off, against 1.68 for predicting none. The one change of substrate was 2.7 J/m² off, against a single doubtful angle for Co on ZrN, so the least change is supported only for a change of metal. On TiN and TiC, Ag, Cu, Co and Sn came out 0.5 to 1.2 J/m² too high. Pairs that reacted in the laboratory or were disputed were left out, though some are allowed here, such as Co on TiC. The angle was not scored, and the height is unchecked. Those six are all on the rock salt structure. Two that were found later, Cu on Mo₂C and Ag on Ti₂SnC, were missed by 0.1 and 0.2 J/m². The second was calculated to wet fully, so its value is just twice silver's surface energy. The other structures are unchecked, as are films of Sb, Bi and compounds.", "properties": {"work of adhesion": {"bar": "missed, with an error in a change of 1.30 J/m² where at most 0.45 was allowed, on 4 independent changes where 8 were needed", "least_change_taken_as_resolved": "1.5 J/m²"}}}, "warnings": ["The film is perfectly ordered, and none of its elements is let gather at a face. Its contact angle is only formal."], "work_of_adhesion_J_per_m2": 3.16, "work_to_part_J_per_m2": 3.16, "work_to_part_before_sides_relax_J_per_m2": 3.71, "work_to_part_by_PET_MAD_J_per_m2": 2.62, "given_back_as_sides_relax_J_per_m2": {"film": 0.51, "ceramic": 0.04}, "contact_angle_degrees": 20, "metal_surface_energy_J_per_m2": 1.63, "ceramic_surface_energy_mean_of_both_faces_J_per_m2": 3.13, "first_layer_above_highest_ceramic_atom_angstrom": 2.1, "first_layer_to_nearest_ceramic_atom": {"Au–N": {"least_angstrom": 3.48, "mean_angstrom": 3.54, "film_atoms": 3, "film_atoms_near_the_least": 3, "near_means_within_angstrom": 0.35}, "Au–Hf": {"least_angstrom": 2.63, "mean_angstrom": 2.68, "film_atoms": 3, "film_atoms_near_the_least": 3, "near_means_within_angstrom": 0.35}, "Cu–N": {"least_angstrom": 2.07, "mean_angstrom": 2.6, "film_atoms": 9, "film_atoms_near_the_least": 6, "near_means_within_angstrom": 0.35}, "Cu–Hf": {"least_angstrom": 2.65, "mean_angstrom": 2.87, "film_atoms": 9, "film_atoms_near_the_least": 7, "near_means_within_angstrom": 0.35}}, "in_the_top_angstrom_of_a_cell_of_the_bare_face": "1 Hf and 1 N", "area_angstrom2": 72.1, "film_principal_strains": [0.0634, -0.0553], "angle_as_laid_between_film_shortest_in_plane_bond_and_face_shortest_repeat_degrees": 0.0, "k_mesh": [5, 2, 1], "crystals": ["Cu₃Au is indexed in Pm-3m, with a = 3.716 Å, as DFT relaxed it. It started from the Crystallography Open Database's entry 9013496, which PET-MAD relaxed first."], "structure_relaxed_by_PET_MAD": {"cell_angstrom": [[3.193, 4.515, 0.0], [-9.578, 9.03, 0.0], [0.0, 0.0, 27.734]], "elements": ["N", "N", "N", "N", "N", "Hf", "Hf", "Hf", "Hf", "Hf", "N", "N", "N", "N", "N", "Hf", "Hf", "Hf", "Hf", "Hf", "N", "N", "N", "N", "N", "Hf", "Hf", "Hf", "Hf", "Hf", "N", "N", "N", "N", "N", "Hf", "Hf", "Hf", "Hf", "Hf", "N", "N", "N", "N", "N", "Hf", "Hf", "Hf", "Hf", "Hf", "N", "N", "N", "N", "N", "Hf", "Hf", "Hf", "Hf", "Hf", "Cu", "Cu", "Cu", "Cu", "Cu", "Cu", "Cu", "Cu", "Cu", "Au", "Au", "Au", "Cu", "Cu", "Cu", "Cu", "Cu", "Cu", "Cu", "Cu", "Cu", "Au", "Au", "Au", "Cu", "Cu", "Cu", "Cu", "Cu", "Cu", "Cu", "Cu", "Cu", "Au", "Au", "Au", "Cu", "Cu", "Cu", "Cu", "Cu", "Cu", "Cu", "Cu", "Cu", "Au", "Au", "Au"], "positions_angstrom": [[-6.387, 11.292, 5.567], [-3.194, 6.777, 5.567], [-6.387, 6.777, 5.567], [-0.002, 2.262, 5.567], [-0.002, 6.777, 5.567], [-6.387, 9.034, 5.5], [-3.194, 4.519, 5.5], [-3.194, 9.034, 5.5], [-0.002, 0.004, 5.5], [-0.002, 4.519, 5.5], [-4.79, 9.035, 7.036], [-1.598, 4.52, 7.036], [-4.79, 4.52, 7.036], [-7.983, 9.035, 7.036], [1.595, 4.52, 7.036], [-4.791, 11.292, 6.962], [-1.598, 6.777, 6.962], [-4.791, 6.777, 6.962], [1.594, 2.262, 6.962], [-1.598, 2.262, 6.962], [-6.385, 11.288, 8.647], [-3.193, 6.772, 8.647], [-6.385, 6.772, 8.647], [-0.0, 2.258, 8.647], [-0.0, 6.772, 8.647], [-6.385, 9.03, 8.647], [-3.193, 4.515, 8.647], [-3.193, 9.03, 8.647], [0.0, 0.0, 8.647], [-0.0, 4.515, 8.647], [-4.788, 9.034, 10.261], [-1.594, 4.518, 10.232], [-4.795, 4.52, 10.251], [-7.979, 9.03, 10.256], [1.6, 4.517, 10.242], [-4.79, 11.288, 10.282], [-1.599, 6.78, 10.261], [-4.794, 6.779, 10.268], [1.597, 2.256, 10.262], [-1.6, 2.259, 10.258], [-6.393, 11.28, 11.917], [-3.167, 6.78, 11.887], [-6.399, 6.769, 11.918], [-0.018, 2.249, 11.874], [0.007, 6.775, 11.901], [-6.389, 9.025, 11.903], [-3.174, 4.516, 11.895], [-3.192, 9.04, 11.929], [-0.013, -0.018, 11.902], [-0.012, 4.522, 11.886], [-4.776, 9.054, 13.384], [-1.588, 4.519, 13.316], [-4.744, 4.513, 13.307], [-8.013, 9.017, 13.335], [1.57, 4.511, 13.308], [-4.818, 11.269, 13.533], [-1.582, 6.781, 13.479], [-4.76, 6.777, 13.418], [1.546, 2.269, 13.444], [-1.576, 2.247, 13.484], [-1.2, 8.941, 15.408], [4.478, 8.952, 15.407], [-3.161, 13.385, 14.776], [-0.602, 13.596, 15.288], [1.685, 9.004, 15.43], [-5.638, 13.636, 15.368], [0.539, 11.35, 15.93], [2.971, 6.866, 15.876], [-1.337, 16.056, 16.166], [-2.062, 11.299, 16.001], [3.285, 11.235, 15.794], [-3.823, 15.7, 15.891], [-0.657, 11.695, 18.095], [1.484, 7.182, 17.987], [-2.803, 16.21, 18.147], [-3.227, 11.636, 18.195], [2.034, 11.63, 18.027], [4.22, 7.125, 18.024], [-2.318, 9.315, 17.737], [3.04, 9.316, 17.676], [-4.419, 13.822, 17.713], [-1.784, 13.933, 17.739], [0.349, 9.406, 17.746], [2.518, 4.918, 17.737], [-0.392, 14.747, 20.089], [1.736, 10.232, 20.089], [-5.713, 14.747, 20.089], [-0.924, 10.232, 20.089], [4.396, 10.232, 20.089], [-3.053, 14.747, 20.089], [-1.989, 12.49, 20.089], [0.14, 7.975, 20.089], [-4.117, 17.005, 20.089], [0.672, 12.49, 20.089], [2.8, 7.975, 20.089], [-4.649, 12.49, 20.089], [-1.102, 8.727, 22.234], [4.219, 8.727, 22.234], [-3.23, 13.242, 22.234], [-0.57, 13.242, 22.234], [1.559, 8.727, 22.234], [-5.891, 13.242, 22.234], [0.494, 10.985, 22.234], [2.623, 6.47, 22.234], [-1.634, 15.5, 22.234], [-2.166, 10.985, 22.234], [3.155, 10.985, 22.234], [-4.294, 15.5, 22.234]]}, "structure_relaxed_by_DFT": {"cell_angstrom": [[3.193, 4.515, 0.0], [-9.578, 9.03, 0.0], [0.0, 0.0, 27.734]], "elements": ["N", "N", "N", "N", "N", "Hf", "Hf", "Hf", "Hf", "Hf", "N", "N", "N", "N", "N", "Hf", "Hf", "Hf", "Hf", "Hf", "N", "N", "N", "N", "N", "Hf", "Hf", "Hf", "Hf", "Hf", "N", "N", "N", "N", "N", "Hf", "Hf", "Hf", "Hf", "Hf", "N", "N", "N", "N", "N", "Hf", "Hf", "Hf", "Hf", "Hf", "N", "N", "N", "N", "N", "Hf", "Hf", "Hf", "Hf", "Hf", "Cu", "Cu", "Cu", "Cu", "Cu", "Cu", "Cu", "Cu", "Cu", "Au", "Au", "Au", "Cu", "Cu", "Cu", "Cu", "Cu", "Cu", "Cu", "Cu", "Cu", "Au", "Au", "Au", "Cu", "Cu", "Cu", "Cu", "Cu", "Cu", "Cu", "Cu", "Cu", "Au", "Au", "Au", "Cu", "Cu", "Cu", "Cu", "Cu", "Cu", "Cu", "Cu", "Cu", "Au", "Au", "Au"], "positions_angstrom": [[-6.387, 11.292, 5.567], [-3.194, 6.777, 5.567], [-6.387, 6.777, 5.567], [-0.002, 2.262, 5.567], [-0.002, 6.777, 5.567], [-6.387, 9.034, 5.5], [-3.194, 4.519, 5.5], [-3.194, 9.034, 5.5], [-0.002, 0.004, 5.5], [-0.002, 4.519, 5.5], [-4.79, 9.035, 7.036], [-1.598, 4.52, 7.036], [-4.79, 4.52, 7.036], [-7.983, 9.035, 7.036], [1.595, 4.52, 7.036], [-4.791, 11.292, 6.962], [-1.598, 6.777, 6.962], [-4.791, 6.777, 6.962], [1.594, 2.262, 6.962], [-1.598, 2.262, 6.962], [-6.385, 11.288, 8.647], [-3.193, 6.772, 8.647], [-6.385, 6.772, 8.647], [0.0, 2.258, 8.647], [0.0, 6.772, 8.647], [-6.385, 9.03, 8.647], [-3.193, 4.515, 8.647], [-3.193, 9.03, 8.647], [0.0, 0.0, 8.647], [0.0, 4.515, 8.647], [-4.793, 9.032, 10.264], [-1.595, 4.517, 10.239], [-4.793, 4.519, 10.253], [-7.979, 9.03, 10.26], [1.601, 4.515, 10.248], [-4.784, 11.289, 10.29], [-1.601, 6.777, 10.272], [-4.789, 6.778, 10.276], [1.597, 2.254, 10.275], [-1.595, 2.26, 10.271], [-6.398, 11.284, 11.906], [-3.17, 6.78, 11.87], [-6.388, 6.774, 11.908], [-0.015, 2.256, 11.857], [0.008, 6.777, 11.88], [-6.392, 9.029, 11.908], [-3.17, 4.513, 11.886], [-3.183, 9.039, 11.912], [-0.016, -0.01, 11.902], [-0.009, 4.523, 11.88], [-4.772, 9.058, 13.369], [-1.589, 4.525, 13.312], [-4.756, 4.52, 13.31], [-8.008, 9.022, 13.337], [1.571, 4.515, 13.312], [-4.817, 11.286, 13.495], [-1.57, 6.776, 13.461], [-4.751, 6.745, 13.4], [1.539, 2.281, 13.438], [-1.58, 2.252, 13.471], [-1.147, 8.965, 15.35], [4.449, 8.95, 15.364], [-3.157, 13.368, 14.813], [-0.577, 13.609, 15.333], [1.687, 9.021, 15.384], [-5.652, 13.633, 15.332], [0.571, 11.378, 15.919], [2.972, 6.871, 15.858], [-1.321, 16.052, 16.12], [-2.039, 11.302, 15.983], [3.294, 11.248, 15.786], [-3.804, 15.694, 15.873], [-0.653, 11.694, 18.054], [1.475, 7.18, 17.956], [-2.794, 16.223, 18.096], [-3.234, 11.621, 18.146], [2.042, 11.602, 18.006], [4.227, 7.121, 17.983], [-2.342, 9.275, 17.673], [3.023, 9.287, 17.621], [-4.431, 13.822, 17.689], [-1.807, 13.929, 17.721], [0.321, 9.392, 17.686], [2.506, 4.917, 17.682], [-0.397, 14.741, 20.028], [1.731, 10.226, 20.028], [-5.718, 14.741, 20.028], [-0.93, 10.226, 20.028], [4.392, 10.226, 20.028], [-3.058, 14.741, 20.028], [-1.994, 12.484, 20.028], [0.135, 7.969, 20.028], [-4.122, 16.999, 20.028], [0.667, 12.484, 20.028], [2.795, 7.969, 20.028], [-4.654, 12.484, 20.028], [-1.107, 8.721, 22.174], [4.214, 8.721, 22.174], [-3.235, 13.236, 22.174], [-0.575, 13.236, 22.174], [1.554, 8.721, 22.174], [-5.896, 13.236, 22.174], [0.489, 10.979, 22.174], [2.618, 6.464, 22.174], [-1.639, 15.494, 22.174], [-2.171, 10.979, 22.174], [3.15, 10.979, 22.174], [-4.3, 15.494, 22.174]]}, "run_times": ["search of a film's placings with PET-MAD (108 atoms): 138 s on 16 vCPUs (AMD EPYC).", "r²SCAN+rVV10 relaxation of a slab, 5 runs (48 to 108 atoms): 46 to 852 s each on 16 vCPUs (AMD EPYC)."]}